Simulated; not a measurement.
{"formula": "ScCrO2Br2", "space_group": "Pmm2", "property": "effective masses", "method": {"name": "r²SCAN+U+rVV10 without spin–orbit coupling or phonons, as the bare bands' conductivity masses, averaged over each edge's carriers at 300 K", "program": "The DFT code and BoltzTraP2 26.3.1", "known_error": "We have no test on magnets, whose masses depend strongly on the functional and the U."}, "notes": ["The layers lie in the ab plane.", "A carrier's mass is the harmonic mean over directions.", "The distance to the next band is the least at one k-point, among the states within 0.1 eV of the edge.", "A density-of-states mass is that of one band with both spins which would hold as many carriers.", "The moments are held in their order, which a real crystal may have lost at 300 K. Another order, even of nearly the same energy, can halve or double a heavy mass.", "Values are capped at 50 mₑ. A heavier mass is only rough, and the interpolation's noise can make it far too light.", "These masses can depend strongly on the U, and with the same U two codes differed by a quarter in one of our tests. Real carriers in such a crystal may hop as small polarons, which are left out.", "Coordinates of k are in the reciprocal axes of the conventional cell.", "The remaining notes are on the crystal's structure and ground state.", "In our tests on oxides, the gap in r²SCAN with a U missed measured ones by 0.5 eV on average, and was about as often too wide as too narrow.", "r²SCAN+U+rVV10 can choose the wrong magnetic order, or give one to a crystal that really has none."], "caution": "The crystal's structure or ground state is in some doubt; see the notes after the results.", "structure": {"cell": {"a": 3.42, "b": 3.917, "c": 8.402}, "sites": [["Sc", "1a", 0, 0, 0], ["Cr", "1d", 0.5, 0.5, 0.2065], ["O", "1b", 0, 0.5, 0.0674], ["O", "1c", 0.5, 0, 0.1507], ["Br", "1b", 0, 0.5, 0.4215], ["Br", "1c", 0.5, 0, 0.7613]], "relaxed_in": "r²SCAN+U+rVV10 (U = 1 eV on Cr)", "starting_structure": "a calculated one from the Open Quantum Materials Database"}, "values": {"electron_mass_mₑ": 1.5, "electron_masses_by_direction_mₑ": {"along a": 0.77, "along c": 2.0, "along b": 7.0}, "electron_mass_within_layers_mₑ": 1.4, "electron_density_of_states_mass_mₑ": 1.9, "effective_density_of_conduction_states_at_300_K_per_cm3": 6.7e+19, "conduction_bottom_at": "near k = (0.26, 0.47, 0)", "distance_to_the_next_conduction_band_of_its_spin_eV": 0.37, "distance_to_the_conduction_bottom_of_the_other_spin_eV": 1.26, "hole_mass_mₑ": 1.3, "hole_masses_by_direction_mₑ": {"along b": 0.47, "along a": 6.8, "along c": "over 50"}, "hole_mass_within_layers_mₑ": 0.87, "hole_density_of_states_mass_mₑ": 2.2, "effective_density_of_valence_states_at_300_K_per_cm3": 8.2e+19, "valence_top_at": "Γ", "distance_to_the_next_valence_band_of_its_spin_eV": 0.42, "distance_to_the_valence_top_of_the_other_spin_eV": 0.49}, "ground_state": {"method": "r²SCAN+U+rVV10", "program": "dft", "energy_above_hull_meV_per_atom": 58, "magnetic_order": "ferromagnetic", "kind_of_order_is_decided_in_this_method": false}, "notes_on_the_results": {"notes": ["Holes, whose edge lies at Γ: 0.47 mₑ along b, 6.85 along a and 120 along c, with a harmonic mean of 1.30. Within the layers the mass runs from 0.47 mₑ along b to 6.85 along a, with a harmonic mean of 0.87. Their density-of-states mass, that of one band with both spins which would hold as many carriers as all their valleys do, is 2.21 mₑ. At the edge's own wavevector, the next band of its spin lies 0.52 eV lower. Among the states within 0.1 eV of the edge, that vertical distance falls to about 0.42 eV. The other spin's edge lies about 0.49 eV lower.", "The remaining notes are on the crystal's structure and ground state.", "The magnetic order is undecided, since the lowest states are too close to rank with confidence.", "The gap depends on the order: in r²SCAN+U+rVV10 and on the same k-points, another state, with opposed spins and no net moment, has a gap that is 0.07 eV wider."]}, "run_times": {"this_property": ["r²SCAN+U+rVV10 single point with band energies, 5 runs (6 atoms, 360 k-points, spin-polarised): from 11 s (bands at 98 k-points) to 30 s (bands at 320 k-points) on 16 vCPUs, summing to 1.8 min.", "r²SCAN+U+rVV10 single point with band energies (6 atoms, 360 k-points, bands at 1 k-point, spin-polarised): 36 s on 4 vCPUs (Intel Xeon).", "BoltzTraP2, band interpolation and Boltzmann transport (6 atoms, 5 bands, 594 irreducible k-points): 8 s on 4 vCPUs (AMD EPYC).", "Together these used 31 vCPU-minutes."]}}